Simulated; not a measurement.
{"formula": "Na2MgZrTe4", "space_group": "P2/m", "property": "spin–orbit splittings at the band edges", "method": {"name": "r²SCAN with spin–orbit coupling", "program": "dft", "known_error": "In our tests on 11 semiconductors with no atom heavier than tellurium, r²SCAN's split-off energies were typically 5% under the measured ones (in Carrier and Wei, arXiv:cond-mat/0403409), while its gaps are usually too narrow, and its spin splittings have had only one test against measurement (Sakano et al., arXiv:1205.3005)."}, "notes": ["The bands, and so the gap, were made self-consistent with spin–orbit coupling, with no atom moved.", "The crystal has an inversion, which with time reversal keeps every level twofold, so no band's spins are split.", "The remaining notes are on the crystal's structure and ground state.", "The ground state's two gaps alone don't show whether spin–orbit coupling has inverted the bands.", "With spin–orbit coupling a gap in r²SCAN+rVV10 is usually too narrow, unless the bands are inverted, so it needn't be nearer the real one than the gap without."], "caution": "Some of these results are doubtful; see the notes after them.", "values": {"r²SCAN_gap_without_the_coupling_eV": 0.38, "r²SCAN_gap_with_the_coupling_eV": 0.1, "valence_top_at": "Γ", "conduction_bottom_at": "Γ", "valence_spin_splitting_meV": 0, "valence_spin_splitting_coefficient_α_eV_Å": 0, "conduction_spin_splitting_meV": 0, "conduction_spin_splitting_coefficient_α_eV_Å": 0}, "structure": {"cell": {"a": 7.351, "b": 4.21, "c": 7.773, "beta": 108.24}, "sites": [["Na", "1a", 0, 0, 0], ["Na", "1e", 0.5, 0.5, 0], ["Mg", "1f", 0, 0.5, 0.5], ["Zr", "1g", 0.5, 0, 0.5], ["Te", "2m", 0.2436, 0, 0.7202], ["Te", "2n", 0.2639, 0.5, 0.2742]], "relaxed_in": "r²SCAN+rVV10", "starting_structure": "a calculated one from the Alexandria database"}, "ground_state": {"method": "r²SCAN+rVV10", "program": "dft", "energy_above_hull_meV_per_atom": 12, "magnetic_order": "none"}, "notes_on_the_results": {"notes": ["In so narrow a gap the coupling may have inverted the bands, which this calculation doesn't check.", "Without the coupling, the valence edge at Γ has three levels within 398 meV. With it, the second pair of levels there lies 237 meV lower than the first, and the third 892 meV lower. The closest fit to one threefold level has a split-off energy of 692 meV. That doesn't count as a value, since levels so far apart may be unrelated, and fit by chance.", "Without the coupling, the conduction edge isn't a threefold level that lies clear of the other bands, so it gets no split-off energy.", "The remaining notes are on the crystal's structure and ground state.", "In r²SCAN+rVV10, a gap as narrow as this crystal's is often half the real one, or less."]}, "run_times": {"this_property": ["r²SCAN single point, 2 runs (8 atoms): 8 s (48 k-points) and 19 s (168 k-points) on 4 vCPUs (Intel Xeon).", "r²SCAN single point with band energies (8 atoms, 96 k-points, bands at 180 k-points): 14 s on 16 vCPUs (Intel Xeon).", "r²SCAN single point with band energies, 3 runs (8 atoms, 96 k-points): from 13 s to 17 s (both of those: bands at 6 k-points) on 4 vCPUs (Intel Xeon), summing to 46 s.", "r²SCAN+SOC single point with band energies (8 atoms, 72 k-points, with a search for the band edges over many further k-points): 14 s on 16 vCPUs (Intel Xeon).", "Together these used 12 vCPU-minutes."]}}